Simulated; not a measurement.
{"fragment": "Cu(CH3N(CH3)CH2C(CH3)O)", "formula": "CuC5H11NO", "face": "η₂-CuAl(001)", "about": "Part of a network of reactions for the thermal atomic layer deposition of CuAl on itself. The slab was cut from the crystal at rev-vdW-DF2's lattice (a = 12.064, b = 4.085, c = 6.914 Å), and is 11.3 Å thick, with its lowest 70% of atoms held and Al and Cu outermost. That cell is monoclinic, with β = 124.9°. In rev-vdW-DF2 it had the lowest surface energy of 43 endings of 6 low-index faces that aren't polar, each in its smallest cell, at chemical potentials midway between those of the film's equilibria with its two neighbouring solids. In rev-vdW-DF2's tests of this slab with Cl, CO and an adatom, a finer k-mesh than the energies' moved an energy of adsorption by up to 0.02 eV (1.6%), a wider cell (where the site was the same) by 0.01 eV (1.1%), and more held layers by 0.05 eV (3.6%), where the percentages are of those energies' mean size. The film is taken to be this form of the crystal, though it may grow in another, or be amorphous.", "method": "Plane-wave PAW DFT. rev-vdW-DF2 made the structures and vibrations, from starts that learned potentials proposed, and r²SCAN+rVV10, optB88-vdW and RPBE are single points on those structures. optB88-vdW is close kin to rev-vdW-DF2, so their agreement shows little, and RPBE has no dispersion, so it binds large fragments too weakly. A star marks what is adsorbed. Each fragment is alone in its cell on a clean face, where a film that grows is crowded and rough. Energies are electronic, with no zero-point energy unless they say so. The slab is Al60Cu55, with its lowest 80 atoms held, in a cell of 1.23 nm² by 30 Å, with a dipole correction. Its k-mesh is 2×2 shifted for structures and 3×3 shifted for energies, which are extrapolated from a Gaussian smearing of 0.2 eV. Each energy had a search for lower electronic states. rev-vdW-DF2's also tested for a magnet, and the other methods have spin only where it found one. Free molecules and solids were relaxed in rev-vdW-DF2 too, in cells and meshes of their own, and each method has one cutoff for them and the slab. Atoms count as bonded within 1.22 times the sum of their covalent radii plus 0.1 Å, and hollows of different stacking aren't told apart. Wavenumbers are with the slab held still, so by the reduced mass the stretch of a bond to one of its atoms is too low, by up to about half where that atom is much the lighter.", "search": "The learned potential PET-MAD relaxed 112 starts, which were made by docking it at random sites. It then tried 96 changes to the lowest. Another learned potential relaxed 144 more starts. DFT relaxed 2 of the proposed structures.", "known_errors": ["Against 9 binding energies of H, O and small molecules on Ru, Rh and Ir, derived from measurements, the mean absolute error was 0.33 eV (29% of the mean size) in rev-vdW-DF2, 0.49 (43%) in r²SCAN+rVV10, 0.33 (29%) in optB88-vdW and 0.29 (25%) in RPBE. In rev-vdW-DF2, all of them were too strong. RPBE's error is mostly that of NH₃ and two alkanes, which it binds too weakly or not at all. In rev-vdW-DF2, 7 differences between them of over 0.2 eV (0.61 on average) were 25% off, and 100% had the right sign. So rev-vdW-DF2 missed our pass mark (0.2 eV and 25%, with differences under 50% off and 85% right in sign). Trends between faces are barely tested. No measured case had a halogen, a precursor or a large ligand, or was on Mo or a compound.", "In all 26 whole reactions that were checked against tabulated enthalpies (of metal halides, carbonyls and RuO₄), all four methods put the way from the gaseous precursor to the film too far uphill, by a mean 1.6 to 1.9 eV a molecule (47% to 57% of the mean size). Their spread doesn't show this error, and how it's shared among the steps is unknown.", "A random 75 early fragments were searched again, about three times as hard and from another seed. In rev-vdW-DF2 that found a state over 0.1 eV lower (3% of a mean formation energy) in 6 of them, by at most 0.8 eV. The larger ones among them had had about 50 to 65 starts on PET-MAD, where later ones have 112."], "first_starts_that_became_something_else_on_PET-MAD": {"Cu* + CH3N(CH3)CH2C(CH3)O*": 1}, "formation_energy_eV": {"reaction": "Cu(solid) + 5 CH4(g) + H2O(g) + NH3(g) → Cu(CH3N(CH3)CH2C(CH3)O)* + 7 H2(g)", "rev-vdW-DF2": 3.29, "r²SCAN+rVV10": 3.93, "optB88-vdW": 3.03, "RPBE": 5.55, "range": "2.52 eV, 64% of their mean size (0.90 eV without RPBE)", "signs": "agree"}, "in_rev-vdW-DF2": {"bonded": "Cu to 3 Al and 2 Cu; C to 1 Al; O to 1 Al", "bonds_to_the_slab_Å": {"Cu1–Cu(s)": [2.4, 2.59], "Cu1–Al(s)": [2.45, 2.58, 2.59], "C6–Al(s)": [2.15], "O7–Al(s)": [1.77]}, "own_bonds_Å": {"C2–C6": 1.53, "C6–O7": 1.42, "C6–C8": 1.54, "Cu1–N11": 2.02, "C8–N11": 1.5, "N11–C12": 1.48, "N11–C16": 1.48}, "bader_charge_e": -1.67, "bader_charges_e": {"Cu1": -0.35, "C2": 0.01, "C6": -0.0, "O7": -1.32, "C8": 0.28, "N11": -0.95, "C12": 0.3, "C16": 0.3}, "work_function_eV": {"clean": 4.09, "with_it": 3.52}, "d_band_centre_of_the_bonded_atoms_when_clean_eV": -3.59, "largest_move_of_a_slab_atom_Å": 0.51, "poses_and_their_eV_above_it_on_the_structures_mesh": [["Cu to 3 Al and 2 Cu; C to 1 Al; O to 1 Al", 0.0], ["Cu to 3 Al and 2 Cu; C to 1 Al; O to 1 Al", 0.43]], "structure_Å": "Cu1 0.00 0.00 1.13; C2 2.77 -2.55 3.05; H3 1.79 -2.89 3.40; H4 3.24 -3.39 2.51; H5 3.40 -2.34 3.94; C6 2.71 -1.32 2.15; O7 4.05 -1.03 1.77; C8 2.22 -0.06 2.91; H9 2.65 0.81 2.38; H10 2.64 -0.06 3.94; N11 0.75 0.19 2.99; C12 0.54 1.54 3.56; H13 0.93 1.59 4.59; H14 1.05 2.29 2.94; H15 -0.54 1.77 3.57; C16 0.05 -0.80 3.85; H17 0.08 -1.79 3.38; H18 0.53 -0.84 4.84; H19 -1.00 -0.50 3.95; Cu(s) 0.06 -0.28 -1.26; Al(s) 1.29 1.82 -0.18; Cu(s) -1.02 -2.11 0.02; Al(s) 1.64 -1.84 0.37; Al(s) -2.18 0.11 0.02; Al(s) 4.66 -0.41 0.23"}, "run_times": ["a search for a fragment's poses with the learned potential PET-MAD (134 atoms): 907 s on 16 vCPUs (AMD EPYC).", "relaxations with a learned potential, and not DFT (134 atoms): 16 s on one shared H100.", "rev-vdW-DF2 relaxation of a slab, 3 runs (115 to 134 atoms): 109 to 296 s each on 16 vCPUs (AMD EPYC, Intel Xeon).", "rev-vdW-DF2 single point on a slab, with a search for lower electronic states, 3 runs (115 to 134 atoms): 36 to 640 s each on 16 vCPUs (AMD EPYC, Intel Xeon).", "r²SCAN+rVV10 single point on a slab, with a search for lower electronic states, 2 runs (115 to 134 atoms): 228 to 302 s each on 16 vCPUs (AMD EPYC).", "optB88-vdW single point on a slab, with a search for lower electronic states, 2 runs (115 to 134 atoms): 109 to 135 s each on 16 vCPUs (Intel Xeon).", "RPBE single point on a slab, with a search for lower electronic states, 2 runs (115 to 134 atoms): 85 to 260 s each on 16 vCPUs (AMD EPYC, Intel Xeon).", "rev-vdW-DF2 force constants of an adsorbate by finite differences in the DFT code, 4 runs (134 atoms): 856 to 1,268 s each on 16 vCPUs (AMD EPYC, Intel Xeon)."]}